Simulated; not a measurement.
{"formula": "Pd2PtIn", "space_group": "Pmmn", "property": "electric field gradients and quadrupole couplings", "method": {"name": "r²SCAN", "program": "our DFT code", "known_error": "These runs use's own PAW data, which differ from the ground state's."}, "notes": ["The gradients are for atoms at rest. Vzz is the tensor's principal value of largest size. A coupling is the size of eQVzz/h, for the isotope's tabulated quadrupole moment Q (Stone, IAEA, INDC(NDS)-0833, 2021).", "Spin–orbit coupling is left out, which can move the gradients at and beside Pt and In. In our tests it moved some heavy elements' by next to nothing, and Bi's in Bi₂Se₃ by over half.", "We haven't compared a gradient at Pt with measurement, so the known error doesn't cover it."], "caution": "Some of these results are doubtful; see the notes after them.", "structure": {"origin_choice": 2, "cell": {"a": 4.625, "b": 5.793, "c": 4.807}, "sites": [["Pd", "4e", 0.25, 0.5017, 0.175], ["Pt", "2a", 0.25, 0.25, 0.6841], ["In", "2b", 0.25, 0.75, 0.6734]], "relaxed_in": "r²SCAN", "starting_structure": "a calculated one from the Alexandria database"}, "values": {"sites": {"Pd": {"Vzz_1e21_V_per_m2": 1.99, "asymmetry": 0.73, "isotope": "105Pd", "quadrupole_coupling_size_MHz": 31.8, "highest_NQR_line_MHz": 8.79}, "Pt": {"Vzz_1e21_V_per_m2": 3.67, "asymmetry": 1.0}, "In": {"Vzz_1e21_V_per_m2": -1.4, "asymmetry": 0.46, "isotope": "115In", "quadrupole_coupling_size_MHz": 26.1, "highest_NQR_line_MHz": 4.28}}}, "ground_state": {"method": "r²SCAN", "program": "our DFT code", "energy_above_hull_meV_per_atom": 28, "magnetic_order": "none"}, "notes_on_the_results": {"notes": ["By Löwdin's projections in our DFT code, Pt's d orbitals hold 9.13 electrons, and dxy + dx²−y² − (dxz + dyz)/2 − dz² is +0.02, with z along the axis of Vzz. These counts move charge from anions to cations, so they compare only between sites with like neighbours, and to about 0.03 electron. A positive imbalance makes Vzz more positive, but uneven p orbitals, which aren't counted, often outweigh it.", "The gradient at Pd and Pt is what is left of large parts that cancel. In our repeats of gradients over 0.3 × 10²¹ V/m² that passed our other checks, our DFT code's and VASP's sizes differed by over a quarter at 3 of 36 sites of Pd.", "At Pd and In, a coarser mesh of k-points may change the gradient by up to a quarter, or by 0.04 × 10²¹ V/m² where it is small.", "Where the asymmetry is near 1, Vzz's sign and axis say little.", "The remaining notes are on the crystal's structure and ground state.", "Another structure of this formula, one from Alexandria in space group P4/mmm, lies 13 meV per atom below the crystal."]}, "run_times": {"this_property": ["Our DFT code, r²SCAN single point with electric field gradients (8 atoms, 2,880 k-points): 87 s on 4 vCPUs (Intel Xeon).", "Our DFT code, r²SCAN single point with electric field gradients on a coarser k-mesh as a check (8 atoms, 1,440 k-points): 54 s on 4 vCPUs (Intel Xeon).", "Our DFT code, r²SCAN single point (8 atoms, 672 k-points): 37 s on 4 vCPUs (AMD EPYC).", "Together these used 12 vCPU-minutes."]}}